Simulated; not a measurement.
{"formula": "SrIr4Si2", "space_group": "P4_2/mnm", "property": "Bader charges", "method": {"name": "r²SCAN, with Bader's analysis of the density", "program": "our DFT code", "known_error": "In our tests on over 100 crystals, our DFT code's and VASP's mean charges of an element differed by 0.01 e in the median, and by about 0.3 e at most, in perchlorates, where our DFT code's match a calculation with all the electrons."}, "notes": ["A Bader charge is not an oxidation state: in a salt it's usually smaller, and in an alloy it also counts how the atoms share the space.", "Our own script averages the atoms' charges, and gives any maximum of the density on a bond between two like atoms of a non-metal or metalloid to those atoms.", "Electrons between the atoms, as in an electride, count as an atom's unless the density has a maximum there.", "The values leave out spin–orbit coupling."], "structure": {"cell": {"a": 7.686, "c": 3.835}, "sites": [["Sr", "2a", 0, 0, 0], ["Ir", "8i", 0.1593, 0.5764, 0], ["Si", "4f", 0.2729, 0.2729, 0]], "relaxed_in": "r²SCAN", "starting_structure": "a calculated one from the Alexandria database"}, "values": {"mean_charges_e": {"Sr": 1.35, "Ir": -0.73, "Si": 0.78}, "mean_basin_volumes_Å3": {"Sr": 15.6, "Ir": 18.7, "Si": 11.5}}, "ground_state": {"method": "r²SCAN", "program": "our DFT code", "energy_above_hull_meV_per_atom": 83, "magnetic_order": "none"}, "run_times": {"this_property": ["Our DFT code, r²SCAN single point with Bader charges (14 atoms, 400 k-points): 63 s on 4 vCPUs (Intel Xeon)."]}}